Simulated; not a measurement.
{"formula": "GaGeTe", "space_group": "R-3m", "property": "point defect", "of": {"defect": "Ge vacancy"}, "method": {"name": "DD-RSH-CAM supercell at one k-point, with the atoms held where r²SCAN+rVV10 left them after a search in PBEsol, and corrected for its size", "program": "VASP 6.6.1, with our DFT code for the band gap and the permittivities, and pydefect 0.10.1 for the correction", "known_error": "This sort of defect wasn't checked systematically, but donors' levels deeper than 0.1 eV were 0.4 eV from measured ones on average, and anion vacancies' 0.2 eV."}, "notes": ["Those differ slightly, which adds to the error of any difference between the runs, and can by itself fail a check.", "A shallow level's depth isn't the hybrid's own, since the model takes its mass and permittivity from the study in r²SCAN.", "The remaining notes are on the crystal's structure and ground state.", "Without spin–orbit coupling, a narrow gap in r²SCAN+rVV10 of a compound of Sb, Te, Hg or Tl can be too wide as well as too narrow."], "caution": "Some of these results are doubtful; see the notes after them.", "structure": {"cell": {"a": 4.05, "c": 35.078}, "sites": [["Ga", "6c", 0, 0, 0.2472], ["Ge", "6c", 0, 0, 0.178], ["Te", "6c", 0, 0, 0.3835]], "relaxed_in": "r²SCAN+rVV10", "starting_structure": "a calculated one from the Materials Project"}, "values": {"host_band_gap_eV": 0.99, "stable_charges": [0, -1, -2], "transition_levels": [{"charges": "0/-1", "above_valence_band_eV": 0.03, "below_conduction_band_eV": 0.97, "kind": "shallow acceptor"}, {"charges": "-1/-2", "above_valence_band_eV": 0.1, "below_conduction_band_eV": 0.89, "kind": "shallow acceptor"}]}, "ground_state": {"method": "r²SCAN+rVV10", "program": "our DFT code", "energy_above_hull_meV_per_atom": 0, "magnetic_order": "none"}, "notes_on_the_results": {"notes": ["Charges from +2 to −2 were calculated, in a supercell of 48 atoms whose images lie 10.7 Å apart. There, at one mean-value k-point, away from Γ, VASP relaxed 16 defect structures with PBEsol, and then, with r²SCAN+rVV10, the best at each charge that the defect held. A relaxation stops, often at its first step in the second functional, once it is predicted to gain under 4 meV more in the first or 8 meV in the second, and that gain is counted. One that runs out of steps may have up to 50 meV left. The size correction (after Kumagai and Oba) uses a static permittivity of 8.3 to 12.7 by axis, from our DFT code's perturbation theory with r²SCAN. That functional gives this crystal a direct gap of only 0.55 eV, so the permittivity is a rough one, from a coarse k-mesh that avoids the points of high symmetry.", "VASP then ran DD-RSH-CAM on three of the defect's structures and on the perfect cell, with the atoms held. Those are the states that were stable in r²SCAN or might become so, and the hybrid hasn't tested any other charge. The valence-band top is the perfect cell's highest level, moved by r²SCAN's step from its k-point to the true top, and the gap of 1.0 eV is DD-RSH-CAM's by our DFT code. These values leave out spin–orbit coupling, which narrows the ground state's gap by 0.07 eV. DD-RSH-CAM's share of exact exchange falls from 100% at short range to 10% at long range, which is the inverse of the crystal's electronic permittivity, and is half way between at 0.4 Å.", "As the Fermi level rises through the gap, the defect's charge goes from 0 to −1, then −2. (0/−1) is shallow: no deeper state of its hole was found, and a hydrogen-like model with a calculated band mass of 0.22 free-electron masses binds it by roughly 0.025 eV. (−1/−2) is shallow: no deeper state of its hole was found, and a hydrogen-like model with a calculated band mass of 0.22 free-electron masses binds it by roughly 0.099 eV. No positive state was found to be stable in the gap.", "Counting from the valence-band top, the study from r²SCAN+rVV10's energies, in HSE06's gap of 0.9 eV, has (0/−1) shallow, about 0.025 eV from the valence-band top by a hydrogen-like model; (−1/−2) shallow, about 0.099 eV from the valence-band top by a hydrogen-like model.", "At a charge of −2, one Ga atom nearby moves 2.3 Å, into the empty site, and then has 3 Ge at 2.45 to 2.54 Å and 1 Te at 2.91 Å.", "At a charge of −2 it has in effect become Ga on Ge's site beside a vacancy of Ga. No barrier to that change was calculated, so a plain vacancy may persist, with other levels. Only the nearest neighbours are listed, so longer bonds may be left out."]}, "run_times": {"this_property": ["Our DFT code, r²SCAN DFPT permittivity and Born charges with their ground state (6 atoms, 338 k-points, further k-points of its own for the field's response): 62 s on 16 vCPUs (AMD EPYC).", "Our DFT code, RPA@r²SCAN dielectric matrix at one q-point with its ground state (6 atoms, 4 k-points, 693 empty bands, 150 eV screening cutoff): 10 s on 16 vCPUs (AMD EPYC).", "Our DFT code, DD-RSH-CAM single point (6 atoms, 100 k-points): 19 min on 16 vCPUs (AMD EPYC).", "Our DFT code, DD-RSH-CAM's screened stand-in single point with band energies (6 atoms, 100 k-points, bands at 2 k-points): 20 min on 16 vCPUs (AMD EPYC).", "Our DFT code, r²SCAN single point, 2 runs (6 atoms): 6 s (64 k-points) and 7 s (338 k-points) on 4 vCPUs (AMD EPYC).", "Our DFT code, r²SCAN single point with band energies, 3 runs (6 atoms): from 7 s (98 k-points, bands at 4 k-points) to 13 s (169 k-points, bands at 88 k-points) on 4 vCPUs (AMD EPYC), summing to 29 s.", "Our DFT code, HSE06 single point with band energies (6 atoms, 100 k-points, bands at 2 k-points): 15 min on 16 vCPUs (AMD EPYC).", "Our DFT code, r²SCAN DFPT permittivity and Born charges with their ground state (6 atoms, 64 k-points): 5.6 min on 4 vCPUs (AMD EPYC).", "Our DFT code, r²SCAN DFPT Γ-point phonons with their ground state (6 atoms, 64 k-points): 9.0 min on 4 vCPUs (AMD EPYC).", "pydefect, finite-size charge corrections, 17 runs: 2 to 3 s each on 4 vCPUs, summing to 39 s.", "Its runs, timed or not, include those on the perfect crystal, and the semilocal search for the defect's structures."]}}